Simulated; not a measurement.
{"formula": "CuHg2AlS4", "space_group": "I-4", "property": "self-trapping of a carrier as a small polaron", "of": {"carrier": "hole"}, "method": {"name": "r²SCAN supercell at one k-point, searched from several distortions in PBEsol, with the carrier's self-interaction avoided by taking its energy from an orbital of the distorted, neutral cell and its forces from a run with a twentieth of it", "program": "VASP 6.6.1, with our DFT code for the permittivities", "known_error": "In 34 cases in oxides and halides, of which only three were free holes, it agreed with measurement on whether a carrier traps itself."}, "notes": ["A starting distortion around a single atom was calculated for Cu and S, and for no other element.", "Only a few of the crystal's bonds and sites were distorted, so a trap elsewhere isn't ruled out.", "The values leave out spin–orbit coupling.", "The remaining notes are on the crystal's structure and ground state.", "r²SCAN puts Cu's and Ag's filled d levels too high, so such a compound's gap is typically 0.6 to 1.1 eV too narrow, and can close."], "values": {"trapping_energy_eV": 0.0}, "structure": {"cell": {"a": 5.648, "c": 10.938}, "sites": [["Cu", "2a", 0, 0, 0], ["Hg", "2b", 0, 0, 0.5], ["Hg", "2c", 0, 0.5, 0.25], ["Al", "2d", 0, 0.5, 0.75], ["S", "8g", 0.2057, 0.2531, 0.8745]], "relaxed_in": "r²SCAN", "starting_structure": "a calculated one from the Alexandria database"}, "ground_state": {"method": "r²SCAN", "program": "our DFT code", "energy_above_hull_meV_per_atom": 16, "magnetic_order": "none"}, "notes_on_the_results": {"notes": ["The supercell has 48 atoms, and its images lie 10.5 Å apart. In that cell, at one mean-value k-point, away from Γ, VASP relaxed four starting distortions with PBEsol, in which none bound the hole, and then the likeliest of them with r²SCAN. In r²SCAN, at that k-point, the undistorted cell's highest filled orbital is 62% on Cu, 32% on S and 6% on Hg, counting only what lies within spheres about the atoms.", "No self-trapped hole was found. From the likeliest starting structure it spread too far to count as localised in both functionals, even when the forces that it exerts on the atoms were artificially increased. So the trapping energy is given as 0. A large polaron, wider than the cell, isn't ruled out."]}, "run_times": {"this_property": ["Our DFT code, r²SCAN single point (8 atoms, 4×4×4 k-mesh): 11 s on 4 vCPUs (Intel Xeon Platinum 8259CL).", "Our DFT code, r²SCAN DFPT permittivity and Born charges with their ground state (8 atoms, 4×4×4 k-mesh): 10 min on 4 vCPUs (Intel Xeon Platinum 8259CL).", "Our DFT code, r²SCAN DFPT Γ-point phonons with their ground state (8 atoms, 4×4×4 k-mesh): 30 min on 4 vCPUs (Intel Xeon Platinum 8259CL)."]}}